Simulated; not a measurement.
{"formula": "Ag2CdGeTe3Se", "space_group": "Cm", "property": "point defect", "of": {"defect": "Te vacancy", "site": ["Te", "4b", 0.1229, 0.234, 0.7317]}, "method": {"name": "HSE06 supercell at one k-point, with the atoms held where r²SCAN+rVV10 left them after a search in PBEsol, and corrected for its size", "program": "VASP 6.6.1, with our DFT code for the band gap and the permittivities, and pydefect 0.10.1 for the correction", "known_error": "Seven anion vacancies' levels were 0.5 eV from measured ones on average."}, "notes": ["Charges from +2 to 0 were calculated, in a supercell of 48 atoms whose images lie 11.6 Å apart. There, at one mean-value k-point, away from Γ, VASP relaxed eight defect structures with PBEsol, and then, with r²SCAN+rVV10, the best at each charge that the defect held. A relaxation stops, often at its first step in the second functional, once it is predicted to gain under 4 meV more in the first or 8 meV in the second, and that gain is counted. One that runs out of steps may have up to 50 meV left. The size correction (after Kumagai and Oba) uses a static permittivity of 11.3 to 12.0 by axis, from our DFT code's perturbation theory with r²SCAN. That functional gives this crystal a direct gap of only 0.30 eV, so the permittivity is a rough one, from a coarse k-mesh that avoids the points of high symmetry. Of two sites it is on the one that is lowest at a charge of +2, by 0.10 eV in PBEsol. Its other charges were started only there, and on another site its levels may differ.", "The remaining notes are on the crystal's structure and ground state.", "The ground state's two gaps alone don't show whether spin–orbit coupling has inverted the bands.", "r²SCAN+rVV10 puts Cu's and Ag's filled d levels too high, so such a compound's gap is typically 0.6 to 1.1 eV too narrow, and can close.", "With spin–orbit coupling a gap in r²SCAN+rVV10 is usually too narrow, unless the bands are inverted, so it needn't be nearer the real one than the gap without."], "caution": "Some of these results are doubtful; see the notes after them.", "values": {"host_band_gap_eV": 0.64, "stable_charges": [0], "further_charges_may_be_stable": true, "transition_levels": []}, "structure": {"cell": {"a": 8.714, "b": 8.848, "c": 7.561, "beta": 124.39}, "sites": [["Ag", "4b", 0, 0.2339, 0], ["Cd", "2a", 0.5094, 0, 0.4776], ["Ge", "2a", 0.0196, 0, 0.4802], ["Te", "2a", 0.6554, 0, 0.2217], ["Te", "4b", 0.1229, 0.234, 0.7317], ["Se", "2a", 0.1312, 0, 0.2537]], "relaxed_in": "r²SCAN+rVV10", "starting_structure": "a calculated one from the Open Quantum Materials Database"}, "ground_state": {"method": "r²SCAN+rVV10", "program": "our DFT code", "energy_above_hull_meV_per_atom": 27, "magnetic_order": "none"}, "notes_on_the_results": {"notes": ["VASP then ran HSE06 on three of the defect's structures and on the perfect cell, with the atoms held. Those are the states that were stable in r²SCAN or might become so, and the hybrid hasn't tested any other charge. The valence-band top is the perfect cell's highest level, moved by r²SCAN's step from its k-point to the true top, and the gap of 0.6 eV is HSE06's by our DFT code. These values leave out spin–orbit coupling, which narrows the ground state's gap by 0.11 eV.", "The defect is neutral at every Fermi level, with no level found in the gap. No positive state was found to be stable in the gap (though the crossing (+1/0) lies only 0.07 eV inside the valence band). No negative state was found to be stable in the gap.", "Counting from the valence-band top, the study from r²SCAN+rVV10's energies, in the same gap, has no level in the gap.", "At a charge of 0, its nearest Ge (at first 2.60 Å away) moves about 0.55 Å inwards, its 2 nearest Ag (at first 2.73 to 2.78 Å away) move by 0.2 to 0.7 Å outwards, and its nearest Cd (at first 2.84 Å away) moves about 0.65 Å outwards.", "No run was made at a negative charge, since the search stops where PBEsol shows no level of the defect's own for more electrons, so such a state isn't ruled out. Not every starting structure settled in the search for a distortion that traps an electron at a charge of +2, so a lower state at a charge of +1 may have been missed."]}, "run_times": {"this_property": ["Our DFT code, r²SCAN single point, 2 runs (8 atoms): 9 s (36 k-points) and 26 s (180 k-points) on 4 vCPUs (AMD EPYC).", "Our DFT code, r²SCAN single point with band energies (8 atoms, 100 k-points, bands at 147 k-points): 17 s on 16 vCPUs (AMD EPYC).", "Our DFT code, r²SCAN single point with band energies, 3 runs (8 atoms): from 18 s (75 k-points, bands at 4 k-points) to 22 s (100 k-points, bands at 30 k-points) on 4 vCPUs (AMD EPYC), summing to 59 s.", "Our DFT code, HSE06 single point with band energies, 2 runs (8 atoms, 75 k-points): 2.5 min (bands at 3 k-points) and 5.2 min (bands at 5 k-points) on 16 vCPUs (AMD EPYC).", "Our DFT code, HSE06 single point (8 atoms, 75 k-points): 2.1 min on 16 vCPUs (AMD EPYC).", "Our DFT code, r²SCAN DFPT permittivity and Born charges with their ground state (8 atoms, 32 k-points): 3.3 min on 16 vCPUs (AMD EPYC).", "Our DFT code, r²SCAN DFPT Γ-point phonons with their ground state (8 atoms, 32 k-points): 12 min on 16 vCPUs (AMD EPYC).", "pydefect, finite-size charge corrections, 15 runs: 2 to 4 s each on 4 vCPUs (Intel Xeon), summing to 38 s.", "Its runs, timed or not, include those on the perfect crystal, and the semilocal search for the defect's structures."]}}